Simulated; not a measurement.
{"formula": "YbZnF4", "space_group": "P2_1/c", "property": "plasma frequency and Fermi velocity", "method": {"name": "r²SCAN", "program": "The DFT code and BoltzTraP2 26.3.1", "known_error": "In our tests on 28 metals, its plasma frequencies missed the measured ones by 13% in the median and were mostly too high, most of all in the magnets Fe and FeSn, at 1.7 and 2.6 times the measured."}, "notes": ["BoltzTraP2 interpolated the bands from 932 irreducible k-points. The sums over the Fermi surface are at 300 K, without spin–orbit coupling. The plasma frequency is Drude's, unscreened. All electrons are taken to have one mean free path λ, which isn't calculated. Correlations that make electrons heavier are left out.", "These are the figures of the magnetic order that is given, and can change much with that order.", "The remaining notes are on the crystal's structure and ground state.", "r²SCAN binds trivalent Yb too weakly, by about 0.6 eV for each Yb atom beyond its usual error, and divalent YbCl₂ by 0.4, in our tests against measurement. It also puts Yb's filled 4f levels too high, which narrows the gap of a compound of divalent Yb or closes it.", "r²SCAN can give a metal moments that are too large, or that the real one lacks, and can choose the wrong order."], "caution": "Some of these results are doubtful; see the notes after them.", "values": {"plasma_frequency_eV": 0.06, "rms_fermi_velocity_1e5_m_per_s": 0.04, "resistivity_times_mean_free_path_1e-16_ohm_m2": 497, "lowest_plasma_frequency_eV": 0.05, "highest_plasma_frequency_eV": 0.07, "resistivity_times_mean_free_path_along_best_axis_1e-16_ohm_m2": 429, "resistivity_times_mean_free_path_along_worst_axis_1e-16_ohm_m2": 661}, "structure": {"cell": {"a": 6.572, "b": 6.785, "c": 7.841, "beta": 120.34}, "sites": [["Yb", "4e", 0.1867, 0.1288, 0.4183], ["Zn", "4e", 0.3641, 0.6157, 0.5832], ["F", "4e", 0.0862, 0.0315, 0.8651], ["F", "4e", 0.1464, 0.6556, 0.0478], ["F", "4e", 0.3206, 0.2408, 0.2255], ["F", "4e", 0.3952, 0.6221, 0.8624]], "relaxed_in": "r²SCAN", "starting_structure": "a guess, made by putting other elements into another crystal's structure, and relaxing or resizing it with learned potentials"}, "ground_state": {"method": "r²SCAN", "program": "dft", "energy_above_hull_meV_per_atom": 112, "magnetic_order": "antiferromagnetic"}, "notes_on_the_results": {"notes": ["The plasma frequency is 0.05 eV along [10−1] and 0.07 across that direction, with a root mean square of 0.06. On their own k-mesh, these sums have 1.58 states per eV and atom at the Fermi level.", "The resistivity times λ is 429 × 10⁻¹⁶ Ω m² at 18° from the normal to the ab plane, 456 along b and 661 at 18° from a, with a harmonic mean of 497.", "A plasma frequency under 0.2 eV may be mostly the k-mesh's noise.", "The remaining notes are on the crystal's structure and ground state.", "Another structure of this formula, one built by analogy in space group I4_1/a, lies 32 meV per atom below the crystal.", "Against the structure on which the magnetic orders were first compared, the lowest one's relaxation shifts atoms by up to 0.06 Å.", "The ground state's Fermi level lies less than 0.1 eV above a gap of about 0.6 eV, with 2 electrons between them for every 24 atoms.", "With an open 4f shell on Yb, the crystal may really have a gap: in our tests r²SCAN left none in NaYbS₂, to which HSE06 gave 2.2 eV."]}, "run_times": {"this_property": ["r²SCAN single point with band energies, 6 runs (24 atoms, 300 k-points, spin-polarised): from 3.1 min (bands at 127 k-points) to 4.9 min (bands at 466 k-points) on 16 vCPUs (Intel Xeon), summing to 25 min.", "BoltzTraP2, band interpolation and Boltzmann transport, 3 runs (24 atoms, 6 bands): from 2 s (127 irreducible k-points) to 4 s (932 irreducible k-points) on 4 vCPUs (AMD EPYC), summing to 8 s.", "Together these used 6.7 vCPU-hours."]}}